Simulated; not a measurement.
{"formula": "CoTi4S8", "space_group": "C2/m", "property": "pair of antisites", "of": {"defect": "Co and Ti on each other's sites", "charge": 0}, "method": {"name": "r²SCAN supercell, relaxed in a fixed cell", "program": "dft", "known_error": "It wasn't checked against measurement; in our tests larger cells changed it by up to 0.52 eV, and may change it by more where the two atoms aren't neighbours or leave their sites."}, "notes": ["Two nearby atoms of unlike elements, from among Co and Ti, were exchanged in a ferromagnetic supercell of 52 atoms that repeats every 10.7 Å, and all atoms were relaxed in the fixed cell.", "An element's sites are numbered in the order in which the structure lists them.", "The remaining notes are on the crystal's structure and ground state.", "Without a U, r²SCAN can turn an insulating sulfide or selenide with moments into a metal, as r²SCAN did GaV₄S₈ in our tests, though most such metals had no gap in HSE06 either.", "r²SCAN can give a metal moments that are too large, or that the real one lacks, and can choose the wrong order."], "caution": "The crystal's structure or ground state is in some doubt; see the notes after the results.", "structure": {"cell": {"a": 11.382, "b": 6.829, "c": 8.179, "beta": 133.77}, "sites": [["Co", "2a", 0, 0, 0], ["Ti", "4h", 0, 0.258, 0.5], ["Ti", "4i", 0.2565, 0, 0.005], ["S", "4i", 0.0359, 0, 0.3289], ["S", "4i", 0.4562, 0, 0.666], ["S", "8j", 0.2067, 0.2464, 0.1669]], "relaxed_in": "r²SCAN", "starting_structure": "a calculated one from the Materials Project"}, "values": {"energy_to_exchange_two_nearby_atoms_eV": 1.05}, "ground_state": {"method": "r²SCAN", "program": "dft", "energy_above_hull_meV_per_atom": 0, "magnetic_order": "ferromagnetic", "kind_of_order_is_decided_in_this_method": false}, "notes_on_the_results": {"notes": ["The cheapest pair is Co–Ti2 (2.89 Å), whose exchange takes 1.05 eV.", "The mean distance to the atoms that were nearest to each site goes from 2.41 to 2.43 Å with Ti on Co's site (6 S, which end at 2.33 to 2.53 Å) and from 2.43 to 2.45 Å with Co on Ti2's site (6 S, which end at 2.28 to 2.61 Å).", "The exchanged atoms' moments: Co +1.9 μB, against +1.8 on its own site. Each is counted in a sphere whose size follows the atom's shortest bond, so part of a change can come from that. It changes the crystal's net moment by +0.72 μB.", "A learned potential (PET-OMat) gave DFT its first guesses, and found no other low minimum by pushing the atoms around this pair, leaving aside any in which it goes back. Also relaxed: Co–Ti1 (4.45 Å), 0.10 eV higher; Co–Ti1 (4.43 Å), 0.18 eV higher. Part of that comparison is only on the relaxation's coarser k-points.", "The remaining notes are on the crystal's structure and ground state.", "The magnetic order is undecided, since the lowest states are too close to rank with confidence."]}, "run_times": {"this_property": ["The learned potential PET-OMat, relaxations of a supercell with an antisite pair (52 atoms, 3 defect positions): 34 s on 16 vCPUs (AMD EPYC).", "r²SCAN relaxation in a fixed cell, 4 runs (52 atoms, 16 k-points, spin-polarised): from 60 s (5 steps) to 3.6 min (12 steps) on 16 vCPUs (AMD EPYC), summing to 9.3 min.", "r²SCAN single point, 12 runs (spin-polarised): from 29 s (52 atoms, 16 k-points) to 7.3 min (52 atoms, 180 k-points) on 16 vCPUs (AMD EPYC), summing to 19 min.", "r²SCAN single point (13 atoms, 4×4×4 k-mesh, spin-polarised): 17 s on 4 vCPUs (AMD EPYC).", "Together these used 7.6 vCPU-hours.", "Its runs, timed or not, include those on the perfect crystal."]}}